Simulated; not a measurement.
{"formula": "BiCuSe2", "space_group": "Pnma", "property": "surface energy and band edges", "of": {"face": "(1 0 0)", "termination": "Se, with Se at 0.10 Å and Bi at 0.72 Å beneath it as cut"}, "method": {"name": "r²SCAN+rVV10 on a slab, with HSE06 for the band edges that are marked so", "program": "dft", "known_error": "In our tests on ten faces, ionisation energies were on average 0.4 eV off in HSE06 and 0.8 in r²SCAN, and up to 1.1 and 1.7 too low (MgO), and seven faces' affinities 0.3 and 0.4 eV off on average, and up to 0.9 and 1.2; the surface energy is untested."}, "notes": ["The band edges are the crystal's own, and leave out the face's states in the gap.", "The cut breaks 3.3 Bi–Se (2.70 Å) and 3.3 Cu–Se (2.38 Å) bonds per nm², for the two new faces together.", "The slab is bare and stoichiometric. A learned potential (PET-OMat) chose its cut and starting positions, from which r²SCAN+rVV10 relaxed it, with its middle held. A reconstruction may have been missed.", "The remaining notes are on the crystal's structure and ground state.", "The ground state's band edges weren't searched for again with spin–orbit coupling, so its gap with that may be too wide. The ground state's two gaps alone don't show whether spin–orbit coupling has inverted the bands.", "r²SCAN+rVV10 puts Cu's and Ag's filled d levels too high, so such a compound's gap is typically 0.6 to 1.1 eV too narrow, and can close.", "With spin–orbit coupling a gap in r²SCAN+rVV10 is usually too narrow, unless the bands are inverted, so it needn't be nearer the real one than the gap without."], "caution": "Some of these results are doubtful; see the notes after them.", "structure": {"cell": {"a": 6.484, "b": 4.082, "c": 14.851}, "sites": [["Bi", "4c", 0.2299, 0.25, 0.0572], ["Cu", "4c", 0.2485, 0.25, 0.8289], ["Se", "4c", 0.1347, 0.25, 0.4002], ["Se", "4c", 0.3812, 0.25, 0.6774]], "relaxed_in": "r²SCAN+rVV10", "starting_structure": "a calculated one from the Open Quantum Materials Database", "slab": {"atoms": 48, "thickness_A": 19.5, "surface_cell": {"a": 4.08, "b": 14.85, "gamma": 90.0}}}, "values": {"surface_energy_J_per_m2": 0.49, "ionisation_energy_eV": 4.42, "electron_affinity_eV": 3.9, "ionisation_energy_hse06_eV": 4.66, "electron_affinity_hse06_eV": 3.66, "gap_at_face_eV": 0.05, "empty_surface_states_below_conduction_bottom_eV": 0.47, "tensile_surface_stress_averaged_over_directions_N_per_m": 1.3, "outer_atoms_move_out_from_slab_middle_A": {"Se": 0.03}}, "ground_state": {"method": "r²SCAN+rVV10", "program": "dft", "energy_above_hull_meV_per_atom": 26, "magnetic_order": "none"}, "notes_on_the_results": {"notes": ["Those differ slightly, which adds to the error of any difference between the runs, and can by itself fail a check.", "Relaxing moves Cu atoms by up to 1.2 Å, so the values are of a face that has rearranged, and may no longer end as it was cut.", "The values leave out spin–orbit coupling, which takes the crystal's gap from 0.52 to 0.36 eV, and can move both band edges. If it inverts the bands, the real face may have states that cross the gap.", "The remaining notes are on the crystal's structure and ground state.", "Learned potentials relaxed some other structures of this formula and put them higher, and DFT didn't calculate them, so one may still be lower."]}, "run_times": {"this_property": ["The learned potential PET-OMat, first guess at the structure, which DFT may not use (16 atoms): 11 s on 4 vCPUs (AMD EPYC).", "The learned potential PET-OMat, screening and relaxations of candidate slabs, 3 runs (at most 128 atoms): from 86 s (1 face) to 6.0 min (14 faces) on 16 vCPUs (AMD EPYC), summing to 9.5 min.", "r²SCAN+rVV10 relaxation in a fixed cell, 6 runs (cell with vacuum): from 22 s (16 atoms, 24 k-points, 5 steps) to 6.1 min (80 atoms, 12 k-points, 6 steps) on 16 vCPUs, summing to 12 min.", "r²SCAN+rVV10 single point, 4 runs (16 atoms): from 24 s (12 k-points, cell with vacuum) to 46 s (98 k-points) on 4 vCPUs (Intel Xeon), summing to 2.6 min.", "r²SCAN+rVV10 single point, 8 runs: from 14 s (32 atoms, 8 k-points, cell with vacuum) to 1.8 min (80 atoms, 14 k-points, cell with vacuum) on 16 vCPUs, summing to 5.3 min.", "r²SCAN+rVV10 single point with band energies, 3 runs (cell with vacuum): from 43 s (32 atoms, 35 k-points, bands at 26 k-points) to 3.4 min (80 atoms, 14 k-points, bands at 15 k-points) on 16 vCPUs, summing to 5.5 min.", "r²SCAN+rVV10 single point with band energies (16 atoms, 64 k-points, bands at 1 k-point): 27 s on 4 vCPUs (Intel Xeon).", "HSE06 single point with band energies (16 atoms, 64 k-points, bands at 2 k-points): 58 s on 32 vCPUs (AMD EPYC).", "HSE06 single point (16 atoms, 64 k-points): 2.4 min on 32 vCPUs (AMD EPYC).", "HSE06 single point, 3 runs (cell with vacuum): from 32 s (16 atoms, 12 k-points) to 6.6 min (48 atoms, 4 k-points) on 16 vCPUs, summing to 10 min.", "Together these used 13 vCPU-hours.", "These runs were for 3 cuts of its faces together."]}}